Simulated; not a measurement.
{"formula": "MgPd9Sn2", "space_group": "P4/mmm", "property": "orbital make-up of the electronic states", "method": {"name": "r²SCAN, with Löwdin's projections of the states", "program": "our DFT code", "known_error": "In our tests on 61 crystals, our DFT code and VASP agreed within 0.05 eV on a centre and 1 point on a share nine times in ten, but another choice of orbitals often changes a share by 10 to 60% of itself, and typically moves a centre by 0.1 eV, or by 0.3 for an early metal's d and 0.7 for a metal's p."}, "notes": ["Our DFT code projects the states on free atoms' orbitals, made orthogonal by Löwdin's method, and our own script averages over energy, so counts and shares are approximate.", "A shell's centre is the mean energy of the middle 80% of its filled states, over all its element's atoms, and its marks are the means around their 10% and 90% points. Its count includes its share of the bonds, so a formally empty shell has one too.", "Energies are from the Fermi level, and states are counted down to −12 eV, or −17 for Sn 5s and Sn 5p. A shell may have gaps between its marks, so its centre is a mean and needn't be a level. Weight in a distant band can pull a mark far out, and the centre too.", "Densities of states are of both spins, and are converged to about 5%, except beside narrow peaks and in dips. Those at the Fermi level are averaged over about 0.1 eV, so beside a steep edge they take in its tail.", "The rest of the states lies in shells that aren't named, such as most elements' outer s, or in no orbital, as between the atoms. Most metals' empty p shells aren't projected on, so their neighbours' counts and shares take in part of that weight.", "These states are calculated without spin–orbit coupling, which would split Sn 5p."], "values": {"filled_shells": {"Pd 4d": {"electrons_per_atom": 9.4, "centre_eV": -2.6, "lower_mark_eV": -4.5, "upper_mark_eV": -0.8}, "Sn 5s": {"electrons_per_atom": 1.4, "centre_eV": -7.49, "lower_mark_eV": -9.4, "upper_mark_eV": -0.7}, "Sn 5p": {"electrons_per_atom": 2.4, "centre_eV": -4.22, "lower_mark_eV": -5.7, "upper_mark_eV": -1.4}}, "states_at_the_fermi_level_per_eV_per_atom": 0.63, "mean_states_per_eV_per_atom_in_ranges_from_the_fermi_level": {"−1.5 to 0 eV": 1.26, "−0.3 to 0 eV": 0.88, "0 to 0.3 eV": 0.37, "0 to 1.5 eV": 0.28}, "shares_at_the_fermi_level_percent": {"Pd 4d": 78, "Sn 5p": 5, "Sn 5s": 3, "the rest": 14}, "states_at_the_fermi_level_per_eV_per_atom_of_its_element": {"Pd 4d": 0.65, "Sn 5s": 0.13, "Sn 5p": 0.19}}, "structure": {"cell": {"a": 3.993, "c": 11.86}, "sites": [["Mg", "1a", 0, 0, 0], ["Pd", "1c", 0.5, 0.5, 0], ["Pd", "2e", 0, 0.5, 0.5], ["Pd", "2h", 0.5, 0.5, 0.3328], ["Pd", "4i", 0, 0.5, 0.1644], ["Sn", "2g", 0, 0, 0.3297]], "relaxed_in": "r²SCAN", "starting_structure": "a calculated one from the Alexandria database"}, "ground_state": {"method": "r²SCAN", "program": "our DFT code", "energy_above_hull_meV_per_atom": 11, "magnetic_order": "none"}, "notes_on_the_results": {"notes": ["Within 1.5 eV of the Fermi level the density of states, per eV and atom and averaged over about 0.1 eV, is highest (2.04) at the lower end of that range. Within 1.5 eV of the Fermi level it is lowest (0.17) at +0.65 eV."]}, "run_times": {"this_property": ["Our DFT code, r²SCAN single point with density of states (12 atoms, 243 k-points, 1,734-point k-mesh for the density of states): 23 s on 16 vCPUs (AMD EPYC)."]}}